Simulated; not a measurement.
{"formula": "Cu4AuZn5", "space_group": "P4/mmm", "property": "relaxed structure and formation energy", "method": {"name": "r²SCAN", "program": "dft", "known_error": "On alloys and other crystals with few anions or none in our tests, it missed measured formation enthalpies by 0.05 eV per atom and volumes by 1.5% on average. Its competing phases and elements may have used any of our builds. Put on one zero, their energies agreed within 0.13 meV per atom in nine of ten, but about one magnetic run in fifty ended in another state."}, "notes": ["A learned potential took the relaxation's first steps, and DFT finished it. No distortion of lower symmetry was looked for, except any that an order of spins or orbitals brings, so the crystal may be unstable against one.", "The values with spin–orbit coupling rest on a further run, with no atom moved. All the others leave it out.", "The hull is built from a list of measured and predicted phases of these elements, in the same method. Most of those were relaxed by a learned potential and then loosely by DFT, which in a few left the potential's cell as it was.", "In our tests the cohesive energies of 22 transition metals missed by 0.4 eV per atom on average, and a compound carries its elements' errors in proportion.", "The states at the Fermi level are averaged over about 0.1 eV.", "A label such as Cu1 counts that element's sites, in the structure's order.", "The formation energy is relative to fcc Cu, fcc Au and hcp Zn.", "Our list of phases has no other structure of this formula, so none was compared."], "values": {"formation_energy_eV_per_atom": -0.126, "energy_above_hull_meV_per_atom": 9, "cohesive_energy_eV_per_atom": 2.76, "band_gap_eV": 0.0, "states_at_fermi_level_per_eV_per_atom": 0.24, "unenhanced_sommerfeld_coefficient_mJ_per_K2_per_mol_of_atoms": 0.56, "density_g_per_cm3": 9.88, "volume_Å3_per_atom": 13.08, "magnetic_order": "none", "formation_energy_with_spin_orbit_eV_per_atom": -0.128, "band_gap_with_spin_orbit_eV": 0.0, "states_at_fermi_level_with_spin_orbit_per_eV_per_atom": 0.24, "dimensions_of_bonding": 3, "is_polar": false, "nearest_neighbours_Å": {"Cu–Zn": 2.53, "Au–Zn": 2.73}, "neighbours": {"Cu1": "8 Zn (4 at 2.53 and 4 at 2.54 Å) and 1 Cu at 2.80 Å", "Cu2": "8 Zn at 2.54 Å and 6 Cu (1 at 2.80, 1 at 2.81 and 4 at 2.98 Å)", "Au": "8 Zn at 2.73 Å and 4 Au at 2.98 Å", "Zn1": "8 Cu at 2.54 Å and 6 Zn (2 at 2.82 and 4 at 2.98 Å)", "Zn2": "4 Cu at 2.54 Å, 4 Au at 2.73 Å and 5 Zn (1 at 2.80 and 4 at 2.98 Å)", "Zn3": "8 Cu (4 at 2.53 and 4 at 2.54 Å) and 6 Zn (1 at 2.80, 1 at 2.82 and 4 at 2.98 Å)"}, "shortest_distances_of_other_pairs_Å": {"Cu–Au": 3.14}, "lowest_mixture_of_other_formulas": [{"formula": "Cu5Zn8", "space_group": "I-43m", "share_of_atoms": 0.41, "formation_energy_eV_per_atom": -0.126, "structure_is_from": "the Materials Project"}, {"formula": "CuAuZn2", "space_group": "I-4m2", "share_of_atoms": 0.4, "formation_energy_eV_per_atom": -0.172, "structure_is_from": "Alexandria"}, {"formula": "Cu3Zn", "space_group": "Pm-3m", "share_of_atoms": 0.19, "formation_energy_eV_per_atom": -0.076, "structure_is_by_analogy": true}], "energy_above_that_mixture_meV_per_atom": 9}, "structure": {"cell": {"a": 2.984, "c": 14.695}, "sites": [["Cu", "2g", 0, 0, 0.2139], ["Cu", "2g", 0, 0, 0.4043], ["Au", "1a", 0, 0, 0], ["Zn", "1d", 0.5, 0.5, 0.5], ["Zn", "2h", 0.5, 0.5, 0.1177], ["Zn", "2h", 0.5, 0.5, 0.3084]], "relaxed_in": "r²SCAN", "before_relaxation": {"source": "a calculated one from the Alexandria database", "space_group": "P4/mmm", "cell": {"a": 3.053, "c": 14.684}, "sites": [["Cu", "2g", 0, 0, 0.2122], ["Cu", "2g", 0, 0, 0.4042], ["Au", "1a", 0, 0, 0], ["Zn", "1d", 0.5, 0.5, 0.5], ["Zn", "2h", 0.5, 0.5, 0.1172], ["Zn", "2h", 0.5, 0.5, 0.3075]]}}, "notes_on_the_results": {"notes": ["The CuAuZn₂ in the mixture lies 15 meV per atom below a measured form, which is in space group Fm-3m (COD 1510118).", "The relaxed crystal is itself among the listed phases, one from Alexandria.", "No lower state came from starting with parallel spins."]}, "run_times": {"relaxation_and_ground_state": ["The learned potential PET-MAD, first guess at the structure, which DFT may not use (10 atoms): 12 s on 4 vCPUs (Intel Xeon).", "r²SCAN single point, 5 runs (10 atoms): from 10 s (64 k-points, spin-polarised) to 17 s (676 k-points) on 4 vCPUs (AMD EPYC), summing to 67 s.", "r²SCAN relaxation (10 atoms, 324 k-points, 5 steps): 8 s on 16 vCPUs (AMD EPYC).", "r²SCAN single point with band energies (10 atoms, 507 k-points, bands at 169 k-points): 10 s on 16 vCPUs (AMD EPYC).", "r²SCAN single point with density of states (10 atoms, 162 k-points, 1,296-point k-mesh for the density of states): 20 s on 4 vCPUs (AMD EPYC).", "r²SCAN+SOC single point with density of states (10 atoms, 162 k-points, 1,296-point k-mesh for the density of states): 23 s on 16 vCPUs (AMD EPYC).", "Together these used 18 vCPU-minutes."]}}